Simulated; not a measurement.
{"formula": "Cs2KGa9", "space_group": "I-4m2", "property": "effective masses", "method": {"name": "r²SCAN without spin–orbit coupling or phonons, as the bare bands' conductivity masses, averaged over each edge's carriers at 300 K", "program": "The DFT code and BoltzTraP2 26.3.1", "known_error": "In our tests against HSE06 with spin–orbit coupling, r²SCAN's mean masses were 8% off for the electrons of 12 semiconductors and 13% off for the holes of nine, which were mostly too light."}, "notes": ["A carrier's mass is the harmonic mean over directions.", "The distance to the next band is the least at one k-point, among the states within 0.1 eV of the edge.", "Coordinates of k are in the reciprocal axes of the conventional cell."], "caution": "The crystal's structure or ground state is in some doubt; see the notes after the results.", "values": {"electron_mass_mₑ": 0.19, "electron_masses_by_direction_mₑ": {"in the ab plane": 0.15, "along c": 0.48}, "electron_density_of_states_mass_mₑ": 0.5, "effective_density_of_conduction_states_at_300_K_per_cm3": 8.7e+18, "conduction_bottom_at": "near k = (0.39, 0.39, 1)", "distance_to_the_next_conduction_band_eV": 0.52, "hole_mass_mₑ": 0.23, "hole_masses_by_direction_mₑ": {"in the ab plane": 0.17, "along c": 0.95}, "hole_density_of_states_mass_mₑ": 1.7, "effective_density_of_valence_states_at_300_K_per_cm3": 5.6e+19, "valence_top_at": "near k = (0.37, 0.37, 0)", "distance_to_the_next_valence_band_eV": 0.46}, "structure": {"cell": {"a": 6.371, "c": 14.931}, "sites": [["Cs", "4e", 0, 0, 0.1234], ["K", "2c", 0, 0.5, 0.25], ["Ga", "2d", 0, 0.5, 0.75], ["Ga", "8i", 0.1919, 0, 0.3593], ["Ga", "8i", 0.2918, 0, 0.5265]], "relaxed_in": "r²SCAN", "starting_structure": "a calculated one, made by putting other elements into a structure from the Materials Project or the Crystallography Open Database and relaxing it with the learned potential PET-OMat"}, "ground_state": {"method": "r²SCAN", "program": "dft", "energy_above_hull_meV_per_atom": 0, "magnetic_order": "none"}, "notes_on_the_results": {"notes": ["The remaining notes are on the crystal's structure and ground state.", "In r²SCAN, a gap as narrow as this crystal's is often half the real one, or less."]}, "run_times": {"this_property": ["r²SCAN single point with band energies, 2 runs (12 atoms, 75 k-points): 14 s (bands at 1 k-point) and 34 s (bands at 27 k-points) on 4 vCPUs (Intel Xeon).", "r²SCAN single point with band energies, 5 runs (12 atoms, 75 k-points): from 31 s (bands at 265 k-points) to 53 s (bands at 320 k-points) on 16 vCPUs (Intel Xeon), summing to 3.5 min.", "BoltzTraP2, band interpolation and Boltzmann transport (12 atoms, 4 bands, 661 irreducible k-points): 11 s on 4 vCPUs (AMD EPYC).", "Together these used 60 vCPU-minutes."]}}